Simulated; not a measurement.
{"formula": "MnSiO3", "space_group": "P2_1/c", "property": "the elastic constants, and the bulk, shear and Young's moduli, in a hybrid", "method": {"name": "small strains in a hybrid, starting from the crystal as relaxed in r²SCANh", "program": "dft", "run_in": "r²SCANh", "as_run": ["The DFT code strained the relaxed crystal in r²SCANh. Its stresses aren't corrected for its coarse k-mesh, since we make no such correction for a magnetic insulator."], "by_quantity": ["bulk modulus: r²SCANh, Hill's mean"], "in_general": "The crystal is strained slightly along each independent direction, in the hybrid that relaxed it and its own magnetic order. Each cell's atoms are relaxed on a coarse k-mesh, and r²SCAN's change of stress on a fine one corrects for that, except in a magnetic or correlated insulator, or where a strain nearly closes r²SCAN's gap. The moduli are Hill's means at 0 K. The DFT code relaxes the crystal and each strained cell's atoms, and gives the stresses. Our own scripts combine them and fit the constants."}, "notes": ["The DFT code strained the relaxed crystal in r²SCANh. Its stresses aren't corrected for its coarse k-mesh, since we make no such correction for a magnetic insulator."], "caution": "Some of these results are doubtful; see the notes after them.", "structure": {"cell": {"a": 9.548, "b": 9.232, "c": 5.322, "beta": 102.51}, "sites": [["Mn", "4e", 0.2492, 0.0071, 0.4837], ["Mn", "4e", 0.249, 0.6473, 0.4865], ["Si", "4e", 0.0506, 0.1658, 0.7959], ["Si", "4e", 0.4539, 0.1637, 0.2383], ["O", "4e", 0.1013, 0.2159, 0.0996], ["O", "4e", 0.1231, 0.6605, 0.772], ["O", "4e", 0.1295, 0.0175, 0.755], ["O", "4e", 0.3727, 0.6629, 0.1991], ["O", "4e", 0.3796, 0.0076, 0.2226], ["O", "4e", 0.396, 0.2447, 0.4725]], "relaxed_in": "r²SCANh", "starting_structure": "a measured one from the Crystallography Open Database"}, "values": {"bulk_modulus_in_GPa": 80, "shear_modulus_in_GPa": 49, "Young's_modulus_in_GPa": 121}, "notes_on_the_results": {"notes": ["Elastic constants in GPa (atoms relaxed under strains of about 1%, x along a and y in the plane of a and b): C₁₁ = 202, C₁₂ = 85.8, C₁₃ = 71.2, C₂₂ = 121, C₂₃ = 39.1, C₃₃ = 120, C₄₄ = 57.8, C₅₅ = 66.1, C₆₆ = 55.7, C₁₅ = −27.3, C₂₅ = −12.4, C₃₅ = −42.6, C₄₆ = −7.5.", "A polycrystal, by Hill's mean: bulk modulus 80.0 GPa, shear modulus 48.5 GPa, Young's modulus 121 GPa, Poisson's ratio 0.25. The crystal is so anisotropic that the mean is only a rough guide, since Reuss's and Voigt's bounds put the bulk modulus between 67.2 and 92.7 GPa."]}, "run_times": {"this_calculation": ["r²SCANh relaxation in a fixed cell for the elastic constants, 9 runs (40 atoms, 12 k-points, spin-polarised): from 1.8 min (4 steps) to 2.5 min (7 steps) on 16 vCPUs (AMD EPYC), summing to 20 min."]}}